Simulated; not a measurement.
{"formula": "LaTiSbO6", "space_group": "Pna2_1", "property": "relaxed structure and formation energy", "method": {"name": "r²SCAN", "program": "dft", "known_error": "On oxides and halides in our tests, it missed measured formation enthalpies by 0.07 eV per atom and volumes by 1% on average. Its competing phases and elements may have used any of our builds. Put on one zero, their energies agreed within 0.13 meV per atom in nine of ten, but about one magnetic run in fifty ended in another state."}, "notes": ["A learned potential took the relaxation's first steps, and DFT finished it. No distortion of lower symmetry was looked for, except any that an order of spins or orbitals brings, so the crystal may be unstable against one.", "The values with spin–orbit coupling rest on a further run, with no atom moved. All the others leave it out.", "The hull is built from a list of measured and predicted phases of these elements, in the same method. Most of those were relaxed by a learned potential and then loosely by DFT, which in a few left the potential's cell as it was.", "In our tests the cohesive energies of 22 transition metals missed by 0.4 eV per atom on average, and a compound carries its elements' errors in proportion.", "A label such as O1 counts that element's sites, in the structure's order.", "In a wide-gap oxide of Ti, V, Nb, Ta, Mo or W, the gap in r²SCAN is typically 0 to 15% below the measured edge of absorption, by our tests."], "structure": {"cell": {"a": 10.937, "b": 5.492, "c": 7.552}, "sites": [["La", "4a", 0.0407, 0.0414, 0], ["Ti", "4a", 0.1458, 0.545, 0.2525], ["Sb", "4a", 0.1419, 0.5415, 0.7452], ["O", "4a", 0.0201, 0.2811, 0.2829], ["O", "4a", 0.0282, 0.2649, 0.7136], ["O", "4a", 0.1267, 0.6473, 0.4971], ["O", "4a", 0.1441, 0.4566, 0.0011], ["O", "4a", 0.2052, 0.8704, 0.1978], ["O", "4a", 0.2168, 0.8627, 0.8033]], "relaxed_in": "r²SCAN", "before_relaxation": {"source": "a guess, made by putting other elements into another crystal's structure, and relaxing or resizing it with learned potentials", "space_group": "Pna2_1", "cell": {"a": 10.988, "b": 5.476, "c": 7.543}, "sites": [["La", "4a", 0.0437, 0.042, 0], ["Ti", "4a", 0.1458, 0.5451, 0.2526], ["Sb", "4a", 0.1408, 0.5415, 0.7438], ["O", "4a", 0.0204, 0.2797, 0.2827], ["O", "4a", 0.0283, 0.2623, 0.7126], ["O", "4a", 0.126, 0.6503, 0.4959], ["O", "4a", 0.142, 0.4582, 0.0009], ["O", "4a", 0.207, 0.869, 0.1971], ["O", "4a", 0.2166, 0.864, 0.8012]]}}, "values": {"formation_energy_eV_per_atom": -2.85, "energy_above_hull_meV_per_atom": 0, "cohesive_energy_eV_per_atom": 5.98, "band_gap_eV": 3.2, "gap_is_direct": false, "least_direct_gap_eV": 3.28, "density_g_per_cm3": 5.92, "volume_Å3_per_atom": 12.6, "magnetic_order": "none", "formation_energy_with_spin_orbit_eV_per_atom": -2.846, "band_gap_with_spin_orbit_eV": 3.2, "least_direct_gap_with_spin_orbit_eV": 3.28, "dimensions_of_bonding": 3, "is_polar": true, "nearest_neighbours_Å": {"Ti–O": 1.85, "Sb–O": 1.95, "La–O": 2.45}, "neighbours": {"La": "8 O at 2.45 to 2.62 Å [1 more O at 3.41 Å]", "Ti": "6 O at 1.85 to 2.19 Å [TiO₆ octahedron, uneven bonds, angles 76 to 106°]", "Sb": "6 O at 1.95 to 2.04 Å [SbO₆ octahedron, angles 81 to 98°]", "O1 and O2": "1 Ti at 2.01 to 2.19 Å, 1 Sb at 1.98 to 2.04 Å and 2 La at 2.45 to 2.52 Å", "O3, O4, O5 and O6": "1 Ti at 1.85 to 1.96 Å, 1 Sb at 1.95 to 1.99 Å (Ti–O–Sb 134 to 152°) and 1 La at 2.51 to 2.62 Å"}, "shortest_distances_of_other_pairs_Å": {"Ti–Sb": 3.18, "La–Ti": 3.52, "La–Sb": 3.53, "La–La": 3.91}, "lowest_mixture_of_other_formulas": [{"formula": "LaSbO4", "space_group": "P2_1/c", "share_of_atoms": 0.667, "formation_energy_eV_per_atom": -2.58, "structure_is_from": "the Materials Project"}, {"formula": "TiO2", "space_group": "I4_1/amd", "share_of_atoms": 0.333, "formation_energy_eV_per_atom": -3.326, "structure_is_from": "the Materials Project"}], "energy_above_that_mixture_meV_per_atom": -22}, "notes_on_the_results": {"notes": ["Through its 8 O, La shares edges with 2 La, 3 Ti and 3 Sb, and corners with 2 Ti and 2 Sb. Through its 6 O, Ti shares edges with 3 La and 1 Sb, and corners with 2 La and 4 Sb. Through its 6 O, Sb shares edges with 3 La and 1 Ti, and corners with 2 La and 4 Ti.", "The formation energy is relative to double hcp La, ω-Ti (lower in r²SCAN than its usual form), rhombohedral Sb and O₂ molecules.", "The TiO₂ in the mixture lies 14 meV per atom below its usual form, which is in space group P4_2/mnm (COD 9001681).", "Another structure of this formula, one from the Materials Project in space group P312, lies 8 meV per atom above the crystal.", "The relaxed crystal is itself among the listed phases, one built by analogy with a form of LaTiTaO₆.", "No moments survive from a start with parallel spins.", "The band gap is indirect, from Γ to a point near k = (0, 0.4, 0). The least direct gap lies at a point near k = (0, 0.33, 0). Here k is in the reciprocal axes of the conventional cell."]}, "run_times": {"relaxation_and_ground_state": ["The learned potential PET-MAD, first guess at the structure, which DFT may not use (36 atoms): 13 s on 4 vCPUs (Intel Xeon).", "r²SCAN single point, 2 runs (36 atoms): 29 s (24 k-points, spin-polarised) and 65 s (96 k-points) on 16 vCPUs (Intel Xeon).", "r²SCAN single point (36 atoms, 18 k-points): 24 s on 4 vCPUs (Intel Xeon).", "r²SCAN relaxation (36 atoms, 24 k-points, 6 steps): 13 s on 16 vCPUs (AMD EPYC).", "r²SCAN single point with band energies, 2 runs (36 atoms, 24 k-points): 12 s (bands at 18 k-points) and 60 s (bands at 57 k-points) on 16 vCPUs.", "r²SCAN single point with band energies (36 atoms, 24 k-points, bands at 7 k-points): 38 s on 4 vCPUs (Intel Xeon).", "r²SCAN+SOC single point with band energies (36 atoms, 18 k-points, bands at 15 k-points): 63 s on 16 vCPUs (Intel Xeon).", "Together these used 70 vCPU-minutes."]}}